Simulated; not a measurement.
{"formula": "MgCrTi(PO4)3", "space_group": "R3c", "property": "dielectric response", "method": {"name": "r²SCAN+U (U = 1 eV on Cr and 1.4 eV on Ti) finite displacements for the vibrations and the Born charges, by forces and Berry phases, and HSE06 perturbation theory for the electronic permittivity, at 0 K, in its magnetic order", "program": "dft", "known_error": "In our tests of this method on magnetic insulators in which HSE06 gave a value, most of them with a U, the electronic permittivity was typically 5% from the measured one (12 crystals, whose mean errors reached 10%), and the static one typically 7% (15, many measured at room temperature, whose mean errors reached 21%)."}, "notes": ["Perturbation theory here doesn't take r²SCAN with spin, so the electronic permittivity is HSE06's, on the same structure.", "The indices and the reflectance, at normal incidence, hold well below the gap and above the vibrations, and the polarisability is by Clausius and Mossotti's relation. A single permittivity is a mean over directions, and the single index and the reflectance follow from the mean electronic permittivity. The principal indices are listed lowest first, and the birefringence is their spread.", "Tensors have x along a and y in the plane of a and b, and a Born tensor is that of the atom at its site's listed position, with a row for each direction of the field. An element's sites are numbered in the structure's order.", "The listed frequencies are harmonic, at Γ and transverse, with each degenerate set given once. Stability away from Γ wasn't calculated.", "The static permittivity is for a cell that keeps its shape, so it leaves out any part from a piezoelectric strain.", "The remaining notes are on the crystal's structure and ground state.", "In our tests on oxides, the gap in r²SCAN with a U missed measured ones by 0.5 eV on average, and was about as often too wide as too narrow.", "r²SCAN+U can choose the wrong magnetic order, or give one to a crystal that really has none."], "caution": "The crystal's structure or ground state is in some doubt; see the notes after the results.", "structure": {"cell": {"a": 8.514, "c": 20.47}, "sites": [["Mg", "6a", 0, 0, 0.0003], ["Cr", "6a", 0, 0, 0.1398], ["Ti", "6a", 0, 0, 0.3549], ["P", "18b", 0.0002, 0.294, 0.2477], ["O", "18b", 0.0056, 0.1928, 0.3095], ["O", "18b", 0.0202, 0.1832, 0.924], ["O", "18b", 0.142, 0.4681, 0.8538], ["O", "18b", 0.1667, 0.4849, 0.2411]], "relaxed_in": "r²SCAN+U (U = 1 eV on Cr and 1.4 eV on Ti)", "starting_structure": "a calculated one from the Materials Project"}, "values": {"static_permittivity": 9.24, "electronic_permittivity": 3.13, "ionic_permittivity": 6.12, "refractive_index": 1.77, "principal_refractive_indices": [1.765, 1.77, 1.77], "birefringence": 0.005, "reflectance_below_the_gap": 0.077, "electronic_polarisability_Å3_per_formula_unit": 21.2, "static_permittivity_tensor": [[9.61, 0, 0], [0, 9.61, 0], [0, 0, 8.51]], "electronic_permittivity_tensor": [[3.13, 0, 0], [0, 3.13, 0], [0, 0, 3.12]], "born_charges_e": [{"site": "Mg", "mean": 2.34, "tensor": [[2.1, 0.15, 0], [-0.15, 2.1, 0], [0, 0, 2.83]]}, {"site": "Cr", "mean": 3.55, "tensor": [[3.51, 0.15, 0], [-0.15, 3.51, 0], [0, 0, 3.62]]}, {"site": "Ti", "mean": 5.42, "tensor": [[5.55, -0.31, 0], [0.31, 5.55, 0], [0, 0, 5.18]]}, {"site": "P", "mean": 4.24, "tensor": [[4.42, -0.31, 0.04], [-0.32, 4.56, -0.63], [1.02, 0.13, 3.75]]}, {"site": "O1", "mean": -2.15, "tensor": [[-1.58, 1.05, -0.93], [0.89, -2.61, 1.49], [-0.86, 1.27, -2.26]]}, {"site": "O2", "mean": -2.14, "tensor": [[-1.42, 0.71, 0.1], [0.94, -3.22, -0.45], [0.4, -0.79, -1.79]]}, {"site": "O3", "mean": -1.8, "tensor": [[-1.33, -0.58, 0.53], [-0.48, -1.99, 0.86], [0.59, 0.77, -2.07]]}, {"site": "O4", "mean": -1.92, "tensor": [[-1.38, -0.68, -0.07], [-0.84, -2.88, -0.12], [-0.36, -0.51, -1.5]]}], "infrared_active_frequencies_cm-1": [103, 107, 153, 161, 180, 189, 193, 197, 200, 220, 229, 250, 251, 260, 261, 273, 280, 293, 323, 346, 351, 355, 371, 384, 387, 395, 445, 454, 458, 467, 484, 536, 540, 553, 561, 566, 582, 643, 669, 683, 929, 938, 980, 995, 1008, 1015, 1024, 1054, 1098, 1151, 1157, 1213], "permittivity_that_each_adds": [0.02, 0.0, 0.0, 0.22, 0.0, 0.23, 0.0, 0.0, 0.01, 0.06, 0.08, 0.1, 0.42, 0.0, 0.09, 0.03, 0.04, 0.4, 0.13, 0.65, 0.22, 0.09, 0.65, 0.36, 0.65, 0.48, 0.03, 0.0, 0.0, 0.01, 0.0, 0.0, 0.0, 0.0, 0.0, 0.01, 0.02, 0.1, 0.01, 0.0, 0.36, 0.0, 0.12, 0.21, 0.01, 0.03, 0.07, 0.02, 0.0, 0.03, 0.05, 0.09], "other_optical_frequencies_cm-1": [108, 142, 183, 228, 270, 299, 311, 386, 426, 438, 491, 546, 562, 709, 1029, 1086, 1159, 1251], "highest_polar_longitudinal_frequency_cm-1": 1286}, "ground_state": {"method": "r²SCAN+U", "program": "dft", "energy_above_hull_meV_per_atom": 4, "magnetic_order": "ferromagnetic", "kind_of_order_is_decided_in_this_method": false}, "notes_on_the_results": {"notes": ["Of the 6.12 that the ions add to the mean permittivity, 0.65 comes from the vibration at 346 cm⁻¹ (kinetic energy 65% O, 16% Cr and 13% Ti), 0.65 from that at 387 cm⁻¹ (46% O, 33% Cr and 13% Ti) and 0.65 from that at 371 cm⁻¹ (72% O and 15% Cr). The lowest vibration that adds 0.1 or more is at 161 cm⁻¹ (53% O, 20% Ti and 19% P), and adds 0.22. The polar vibrations' mean frequency, weighted by what each adds and taken over inverse squares, is 323 cm⁻¹.", "The lowest optical vibration's kinetic energy is 85% O, and the highest one's 66% O and 34% P.", "For comparison, the crystal was relaxed again and calculated wholly in PBEsol, with a U of 2.8 eV on Cr. Its volume there is 0.2% larger. Its gap on the k-mesh is then 2.23 eV. That gives a mean electronic permittivity of 3.63 and a static one of 10.2, with the lowest vibration at 100 cm⁻¹. That relaxation, and any run in PBEsol with phonons or Berry phases, count in this record's times, but not in its values.", "The remaining notes are on the crystal's structure and ground state.", "The magnetic order is undecided, since the lowest states are too close to rank with confidence."]}, "run_times": {"this_property": ["r²SCAN+U finite-difference Γ-point phonons with their ground state (36 atoms, 50 k-points, spin-polarised): 32 min on 16 vCPUs (Intel Xeon).", "r²SCAN+U single point with Berry-phase polarisation, 37 runs (36 atoms, 4×4×4 k-mesh, spin-polarised): 35 s to 2.6 min each on 16 vCPUs (Intel Xeon), summing to 51 min.", "HSE06 single point (36 atoms, 16 k-points, spin-polarised): 86 s on 16 vCPUs (Intel Xeon).", "HSE06 DFPT permittivity and Born charges with their ground state (36 atoms, 16 k-points, further k-points of its own for the field's response, spin-polarised): 12 min on 32 vCPUs (Intel Xeon).", "PBEsol+U single point (36 atoms, 3×3×3 k-mesh, spin-polarised): 47 s on 4 vCPUs (Intel Xeon).", "PBEsol+U single point (36 atoms, 98 k-points, spin-polarised): 28 s on 16 vCPUs (Intel Xeon).", "PBEsol+U relaxation (36 atoms, 3×3×3 k-mesh, spin-polarised, 6 steps): 22 s on 16 vCPUs (Intel Xeon).", "PBEsol+U single point with band energies, 2 runs (36 atoms, 98 k-points, spin-polarised): 42 s (bands at 20 k-points) and 50 s (bands at 36 k-points) on 16 vCPUs (Intel Xeon).", "PBEsol+U DFPT Γ-point phonons, permittivity and Born charges with their ground state (36 atoms, 50 k-points, further k-points of its own for the field's response, spin-polarised): 12 min on 16 vCPUs (Intel Xeon).", "Together these used 33 vCPU-hours."]}}